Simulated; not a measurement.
{"material": "amorphous SiO₂/largely crystalline HfO₂ with an oxide layer of 50% Ba and 50% In, at 3.6×10¹⁴ cations/cm²", "family": "thinner and thicker dipole layers between amorphous silica and largely crystalline hafnia", "design": {"dopant": "Ba", "codopant": "In", "share": 50, "cations": 4}, "added_cations_1e14_per_cm2": {"Ba": 1.81, "In": 1.81}, "method": "Learned potentials made this structure. NEP89 quenched the two films, and PET-MAD relaxed them, and then, with every mass set to 25 u, melted the middle of the stack at 5000 K, held it at 3200 K for 4.5 ps, cooled it to 1400 K in 9 ps and then to 100 K, and relaxed it. r²SCAN at 500 eV (PAW, Γ point, dipole correction) then relaxed it for up to 12 steps, towards 0.12 eV/Å. Atoms tagged 0 stayed where the potentials put them, and those tagged 2 moved as one body. The undoped stacks' and crystalline oxides' values were calculated beforehand in the DFT code, with the same PAW files. A threshold shift is the vacuum step of a blank, which is the same stack with a layer of HfO₂, less this stack's. The blank's layer has as many cations as this one. What HSE06 adds to the blank is taken from a blank with eight. No cell was tested for whether bonds still join the silica to the hafnia.", "check_against_measurements": "At this dose the method failed its check. With La, Al and Y, mean shifts from the blank were 0.165 V off, where predicting no shift gives 0.166, though the three came out in the measured order. From the stack with no layer, which wasn't the check's zero, they were 0.05 V off. The measured values were interpolated or scaled from other doses, and the other elements and quantities are unchecked at this one. No measured shift was compared for Ba. No measured shift was compared for In.", "limits": "There is no silicon channel, gate metal or fixed charge, and the layer was put at the interface by hand. The potentials have no explicit long-range electrostatics. PET-MAD's energies favour large dipoles more than r²SCAN's do, so it probably exaggerates differences between layers. The slab's free faces can set its gap. The melt's height is fixed by an assumed volume for each oxide, which the added thickness mostly repeats.", "note": "This is one small glass. Its step scatters from glass to glass by 0.6 to 1.2 V, depending on the layer, so only the mean of many is a prediction. A state's shares are as the DFT code divides it among the atoms, and another division would give other shares.", "zero_of_the_shifts": "The blank only adds HfO₂ to HfO₂, which should shift nothing, yet its vacuum step lies 0.21 ± 0.05 V from that of the stack with no layer, for an unknown cause. So the zero of these shifts is unsure by about that much, and those from the blank were mostly more negative than the measured ones.", "threshold_shift_of_all_cells_V": {"mean": -0.468, "standard_error": 0.082, "cells": 128, "mean_from_the_stack_with_no_layer": -0.255}, "r2SCAN": {"vacuum_step_hafnia_less_silica_eV": -1.312, "slab_gap_eV": 3.03, "highest_filled_state_shares": {"O": 0.93, "Si": 0.07, "Hf": 0.0, "In": 0.0, "Ba": 0.0}, "lowest_empty_state_shares": {"O": 0.56, "Si": 0.05, "Hf": 0.1, "In": 0.27, "Ba": 0.02}, "threshold_shift_V": 0.551, "largest_force_left_eV_per_angstrom": 0.109, "dopants": {"Ba": {"effective_coordination_number": 6.64, "oxygen_bond_angstrom": 2.892, "share_of_its_oxygens_on_Si": 0.69, "share_of_its_oxygens_on_Hf": 0.62}, "In": {"effective_coordination_number": 3.98, "oxygen_bond_angstrom": 2.048, "share_of_its_oxygens_on_Si": 0.5, "share_of_its_oxygens_on_Hf": 0.62}}, "Si_O_Si_bridges": 42, "oxygens_on_one_Si": 12, "O_O_bonds": 0}, "structure_from_the_learned_potentials": {"cell_angstrom": [10.5, 10.5, 28.0], "elements": "O Si O O O Si Si Si Si O O Si O O Si O O Si O O O Si O O O O O Si Si Si O O O O O Si O Si O Si O O O Si Si O O O Si Si O O Si O Si O O O O O O Si O O Si O O O O O O Si Hf O O Hf O Hf O Hf O O Hf O Hf O O O O O Hf Hf Hf O O Hf O O O Hf O Hf O Hf O O O O Hf Hf Hf Hf O Hf O O O Hf O O O O O Hf O Hf O O O O Hf O O O O Hf O O O O O Hf O O O In O O O O Ba Ba In", "tags": "000101101000011110101101111000110100010111000001100111101000011001010111222211211122221111112221221122221111221112222112212122111112211121222211111111111", "positions_angstrom": [[9.705, 2.914, 5.322], [5.353, 4.503, 6.733], [2.316, 9.972, 5.847], [6.063, 3.7, 10.61], [0.91, 6.389, 7.663], [1.253, 7.347, 11.496], [5.221, 0.565, 11.947], [0.956, 6.766, 6.064], [4.759, 7.857, 15.371], [6.154, 0.969, 7.928], [7.594, 1.298, 5.76], [10.492, 2.656, 8.472], [0.578, 3.699, 7.377], [5.705, 8.57, 8.984], [4.594, 2.964, 10.717], [1.814, 7.436, 9.99], [2.187, 10.269, 10.343], [9.18, 1.547, 6.099], [5.533, 0.16, 10.407], [6.654, 5.392, 6.354], [1.072, 3.41, 11.675], [2.386, 10.055, 11.934], [1.204, 1.643, 8.85], [1.498, 0.605, 12.764], [4.645, 8.702, 16.77], [4.615, 2.052, 12.047], [1.81, 5.924, 12.061], [7.882, 5.614, 7.359], [3.874, 9.891, 6.384], [2.011, 6.292, 8.848], [10.186, 7.632, 11.47], [6.416, 6.28, 10.034], [5.508, 2.968, 6.216], [8.088, 8.942, 16.602], [10.183, 0.298, 5.749], [0.75, 9.684, 6.312], [4.953, 0.424, 5.681], [6.972, 7.715, 9.221], [9.308, 1.839, 7.697], [2.061, 4.564, 11.177], [10.127, 10.095, 10.302], [3.62, 4.182, 11.2], [0.666, 5.363, 5.24], [6.073, 1.426, 6.363], [3.725, 6.947, 6.546], [9.153, 5.271, 6.514], [5.13, 4.514, 8.354], [1.822, 4.883, 9.596], [9.952, 3.454, 11.378], [10.303, 4.247, 6.056], [4.221, 5.457, 6.088], [9.776, 3.083, 9.828], [0.924, 0.056, 9.325], [8.777, 9.418, 12.634], [6.339, 4.765, 9.432], [3.804, 10.355, 7.948], [9.366, 4.934, 11.542], [2.442, 7.147, 5.61], [4.506, 8.368, 6.309], [0.769, 9.697, 7.946], [0.193, 8.203, 5.846], [9.266, 8.93, 11.128], [9.134, 2.537, 12.441], [7.91, 7.113, 8.01], [4.909, 0.551, 8.897], [7.486, 6.834, 13.125], [7.689, 4.542, 8.58], [4.236, 2.034, 9.435], [3.37, 6.848, 8.142], [3.974, 10.05, 12.344], [7.993, 8.424, 10.302], [1.263, 0.732, 14.395], [0.927, 6.492, 22.321], [0.919, 2.49, 20.753], [0.927, 5.015, 20.937], [4.425, 1.238, 22.334], [0.5, 4.251, 16.913], [9.386, 10.46, 16.918], [2.677, 5.341, 22.753], [0.823, 3.097, 18.502], [8.536, 1.282, 15.306], [6.237, 8.939, 19.112], [6.175, 3.901, 21.227], [6.177, 0.09, 22.76], [0.924, 1.235, 22.333], [7.923, 10.268, 20.939], [9.624, 6.716, 18.136], [2.685, 8.744, 19.074], [7.808, 0.958, 17.874], [0.014, 10.212, 14.822], [8.084, 7.982, 14.553], [4.519, 7.86, 18.594], [7.926, 6.491, 22.324], [4.422, 7.738, 20.746], [0.925, 10.27, 20.932], [1.476, 8.623, 15.384], [2.674, 2.532, 22.708], [7.92, 2.491, 20.748], [2.487, 10.481, 15.127], [9.779, 2.98, 15.669], [6.178, 7.781, 22.701], [7.924, 1.239, 22.332], [4.426, 10.266, 20.944], [2.675, 3.899, 21.232], [1.341, 7.082, 16.785], [6.851, 4.001, 14.328], [2.698, 3.599, 19.018], [10.195, 7.588, 14.835], [6.175, 9.153, 21.229], [9.674, 9.156, 21.218], [7.885, 2.757, 18.607], [6.518, 4.932, 15.985], [6.396, 0.457, 13.032], [4.426, 6.486, 22.328], [2.669, 7.784, 22.698], [9.668, 2.535, 22.71], [7.921, 7.741, 20.739], [0.797, 8.062, 18.544], [1.952, 8.53, 12.37], [9.676, 5.346, 22.751], [4.424, 5.015, 20.938], [6.02, 8.639, 14.588], [9.676, 7.786, 22.688], [4.439, 4.429, 18.457], [4.422, 2.487, 20.748], [2.674, 9.152, 21.224], [5.052, 3.745, 16.745], [3.62, 6.155, 18.279], [9.57, 9.156, 19.015], [8.058, 6.428, 15.844], [7.795, 7.775, 18.44], [9.676, 0.091, 22.749], [6.176, 5.339, 22.752], [8.124, 3.749, 16.872], [9.742, 4.693, 14.69], [10.113, 6.052, 16.252], [2.671, 0.089, 22.752], [0.716, 9.489, 17.125], [7.925, 5.018, 20.936], [0.928, 7.74, 20.735], [6.172, 2.532, 22.702], [9.673, 3.903, 21.232], [6.229, 3.728, 19.147], [10.416, 1.733, 17.394], [9.602, 3.715, 19.184], [8.233, 4.905, 13.174], [3.289, 7.917, 14.691], [6.307, 6.473, 18.136], [0.858, 2.234, 14.729], [5.219, 6.32, 15.399], [5.752, 0.579, 15.87], [5.172, 7.542, 12.033], [8.445, 0.839, 13.249]]}, "structure_after_r2SCAN": {"cell_angstrom": [10.5, 10.5, 28.0], "elements": "O Si O O O Si Si Si Si O O Si O O Si O O Si O O O Si O O O O O Si Si Si O O O O O Si O Si O Si O O O Si Si O O O Si Si O O Si O Si O O O O O O Si O O Si O O O O O O Si Hf O O Hf O Hf O Hf O O Hf O Hf O O O O O Hf Hf Hf O O Hf O O O Hf O Hf O Hf O O O O Hf Hf Hf Hf O Hf O O O Hf O O O O O Hf O Hf O O O O Hf O O O O Hf O O O O O Hf O O O In O O O O Ba Ba In", "tags": "000101101000011110101101111000110100010111000001100111101000011001010111222211211122221111112221221122221111221112222112212122111112211121222211111111111", "positions_angstrom": [[9.705, 2.914, 5.322], [5.353, 4.503, 6.733], [2.316, 9.972, 5.847], [6.075, 3.645, 10.598], [0.91, 6.389, 7.663], [1.232, 7.372, 11.472], [5.265, 0.506, 11.898], [0.956, 6.766, 6.064], [4.679, 7.894, 15.15], [6.154, 0.969, 7.928], [7.594, 1.298, 5.76], [10.492, 2.656, 8.472], [0.578, 3.699, 7.377], [5.638, 8.457, 9.039], [4.597, 2.929, 10.729], [1.821, 7.446, 9.979], [2.247, 10.24, 10.261], [9.18, 1.547, 6.099], [5.602, 0.165, 10.355], [6.654, 5.392, 6.354], [1.112, 3.445, 11.677], [2.444, 10.076, 11.854], [1.204, 1.643, 8.85], [1.671, 0.747, 12.624], [4.556, 8.734, 16.542], [4.596, 1.977, 12.029], [1.866, 5.977, 12.053], [7.882, 5.614, 7.359], [3.874, 9.891, 6.384], [2.011, 6.292, 8.848], [10.161, 7.603, 11.402], [6.455, 6.227, 10.066], [5.508, 2.968, 6.216], [8.018, 9.033, 16.344], [10.183, 0.298, 5.749], [0.75, 9.684, 6.312], [4.953, 0.424, 5.681], [6.959, 7.676, 9.235], [9.308, 1.839, 7.697], [2.103, 4.591, 11.19], [10.172, 10.104, 10.309], [3.661, 4.184, 11.222], [0.666, 5.363, 5.24], [6.073, 1.426, 6.363], [3.725, 6.947, 6.546], [9.153, 5.271, 6.514], [5.13, 4.514, 8.354], [1.862, 4.89, 9.607], [10.003, 3.487, 11.365], [10.303, 4.247, 6.056], [4.221, 5.457, 6.088], [9.79, 3.035, 9.843], [0.949, 0.06, 9.309], [8.75, 9.395, 12.548], [6.343, 4.733, 9.433], [3.804, 10.355, 7.948], [9.429, 4.973, 11.43], [2.442, 7.147, 5.61], [4.506, 8.368, 6.309], [0.769, 9.697, 7.946], [0.193, 8.203, 5.846], [9.272, 8.919, 11.054], [9.202, 2.604, 12.472], [7.91, 7.113, 8.01], [4.909, 0.551, 8.897], [7.395, 6.907, 12.88], [7.689, 4.542, 8.58], [4.219, 2.022, 9.436], [3.37, 6.848, 8.142], [4.031, 9.956, 12.243], [8.017, 8.473, 10.195], [1.344, 0.858, 14.238], [0.865, 6.534, 22.061], [0.857, 2.532, 20.493], [0.865, 5.057, 20.677], [4.363, 1.28, 22.074], [0.421, 4.334, 16.686], [9.313, 10.558, 16.694], [2.615, 5.383, 22.494], [0.756, 3.163, 18.255], [8.552, 1.352, 15.138], [6.166, 8.99, 18.853], [6.113, 3.943, 20.967], [6.115, 0.132, 22.5], [0.862, 1.277, 22.073], [7.861, 10.31, 20.679], [9.561, 6.801, 17.864], [2.63, 8.787, 18.814], [7.743, 1.02, 17.661], [0.051, 10.354, 14.524], [7.988, 8.062, 14.302], [4.457, 7.883, 18.354], [7.864, 6.533, 22.064], [4.36, 7.78, 20.486], [0.863, 10.312, 20.672], [1.415, 8.702, 15.124], [2.612, 2.574, 22.448], [7.858, 2.533, 20.488], [2.511, 10.556, 15.01], [9.779, 3.069, 15.401], [6.116, 7.823, 22.441], [7.862, 1.281, 22.072], [4.364, 10.308, 20.685], [2.613, 3.941, 20.972], [1.298, 7.16, 16.524], [6.742, 4.123, 14.072], [2.633, 3.629, 18.766], [10.122, 7.706, 14.603], [6.113, 9.195, 20.969], [9.612, 9.198, 20.958], [7.838, 2.832, 18.347], [6.459, 4.996, 15.763], [6.456, 0.471, 12.964], [4.364, 6.528, 22.069], [2.607, 7.826, 22.439], [9.606, 2.577, 22.45], [7.859, 7.783, 20.479], [0.737, 8.138, 18.273], [1.842, 8.619, 12.335], [9.614, 5.388, 22.491], [4.362, 5.057, 20.678], [5.931, 8.665, 14.37], [9.614, 7.828, 22.429], [4.373, 4.425, 18.21], [4.36, 2.529, 20.488], [2.612, 9.194, 20.964], [5.002, 3.768, 16.503], [3.601, 6.167, 18.014], [9.505, 9.213, 18.777], [8.004, 6.483, 15.566], [7.74, 7.859, 18.184], [9.614, 0.133, 22.489], [6.114, 5.381, 22.492], [8.081, 3.808, 16.6], [9.711, 4.781, 14.437], [10.054, 6.142, 15.993], [2.609, 0.131, 22.492], [0.633, 9.557, 16.863], [7.863, 5.06, 20.676], [0.866, 7.782, 20.475], [6.11, 2.574, 22.443], [9.611, 3.945, 20.973], [6.184, 3.786, 18.888], [10.368, 1.792, 17.176], [9.539, 3.789, 18.929], [8.16, 5.006, 12.957], [3.22, 7.953, 14.456], [6.291, 6.537, 17.839], [0.957, 2.356, 14.606], [5.129, 6.354, 15.154], [5.619, 0.6, 15.733], [4.976, 7.326, 11.984], [8.507, 0.837, 13.121]]}, "run_times": ["melt and quench of 2 cells with the learned potential PET-MAD, 64 runs (153 atoms): 2,117 to 4,718 s each on 4 vCPUs (AMD EPYC, Intel Xeon).", "r²SCAN relaxation, 128 runs (153 atoms): 93 to 873 s each on 16 vCPUs (AMD EPYC, Intel Xeon).", "HSE06 single point, 4 runs (153 atoms): 339 to 853 s each on 16 vCPUs (AMD EPYC, Intel Xeon)."]}